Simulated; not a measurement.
{"formula": "LaIn3", "space_group": "Pm-3m", "property": "sound speeds, the Debye temperature, and rough estimates of the thermal conductivity", "method": {"name": "Christoffel's equation for sound, starting from the crystal as relaxed in vdW-DF-cx", "program": "VASP 6.6.1", "run_in": "vdW-DF-cx", "by_quantity": ["Debye temperature, longitudinal speed of sound, transverse speed of sound: vdW-DF-cx, from the elastic constants"], "in_general": "The elastic constants, from strained cells in the ground state's own method, give the speeds and the Debye temperature. Cahill's model gives the conductivity of a glass, and Slack's formula a rough one for the crystal, with no scattering calculated and the anharmonicity guessed from Poisson's ratio. In our test on 51 measured crystals, with r²SCAN's elastic constants, Slack's was typically off by a factor of 2.6, either way. The ground state's own program gives the stresses. Our own scripts fit the elastic constants to them, and apply the published formulas."}, "structure": {"cell": {"a": 4.715}, "sites": [["La", "1a", 0, 0, 0], ["In", "3c", 0, 0.5, 0.5]], "relaxed_in": "vdW-DF-cx", "starting_structure": "a calculated one from the Materials Project"}, "values": {"longitudinal_sound_speed_of_a_polycrystal_in_km/s": 3.6, "shear_sound_speed_of_a_polycrystal_in_km/s": 2.02, "Debye_mean_of_the_sound_speeds_in_km/s": 2.24, "highest_sound_speed_in_any_direction_in_km/s": 3.68, "lowest_sound_speed_in_any_direction_in_km/s": 1.87, "acoustic_impedance_of_a_polycrystal_in_MRayl": 27.6, "Debye_temperature_from_the_elastic_constants_in_K": 225, "least_lattice_thermal_conductivity_at_300_K_by_Cahill's_model_in_W/(m_K)": 0.46, "lattice_thermal_conductivity_at_300_K_by_Slack's_formula_in_W/(m_K)": null}, "notes_on_the_results": {"notes": ["Sound, from the elastic constants by VASP's vdW-DF-cx: in a polycrystal 3.60 km/s lengthwise and 2.02 in shear, from a bulk modulus of 57.7 GPa, a shear modulus of 31.2 GPa and a density of 7.66 g/cm³. Its acoustic impedance is 27.6 MRayl.", "The three waves' speeds in km/s are 3.50, 2.12 and 2.12 along a. Over all directions they range from 1.87 to 3.68.", "Debye temperature: 225 K, from a mean speed of 2.24 km/s, which is over the single crystal's directions and weights the slowest waves most.", "Cahill's model gives 0.46 W/(m K) at 300 K for the conductivity that its lattice would have as a glass, which is roughly the least that it could have.", "In vdW-DF-cx it is a metal, whose electrons carry and scatter heat, so Slack's estimate is left out."]}, "run_times": {"this_calculation": ["The learned potential PET-OMat, finite-difference Hessian to precondition DFT's relaxation, 2 runs (4 atoms): 1 s each on 4 vCPUs (Intel Xeon).", "VASP, vdW-DF-cx relaxation in a fixed cell for the elastic constants, 2 runs (4 atoms, 16×16×16 k-mesh, 1 step): 4.2 to 4.7 min each on 16 vCPUs (AMD EPYC).", "Together these used 2.4 vCPU-hours."]}}